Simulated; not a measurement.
{"formula": "Ba4Ge2Te5Se3", "space_group": "P1", "property": "electric field gradients and quadrupole couplings", "method": {"name": "r²SCAN+rVV10", "program": "dft", "known_error": "In our tests on 74 crystals, 83 quadrupole couplings of various elements lay typically 10% from the measured ones, and within 25% four times in five, though small ones can be far off."}, "notes": ["The gradients are for atoms at rest. Vzz is the tensor's principal value of largest size. A coupling is the size of eQVzz/h, for the isotope's tabulated quadrupole moment Q (Stone, IAEA, INDC(NDS)-0833, 2021). A site's number counts its element's sites in the structure's order.", "Spin–orbit coupling is left out, which can move the gradients at and beside Te. In our tests it moved some heavy elements' by next to nothing, and Bi's in Bi₂Se₃ by over half.", "The remaining notes are on the crystal's structure and ground state.", "Without spin–orbit coupling, a narrow gap in r²SCAN+rVV10 of a compound of Sb, Te, Hg or Tl can be too wide as well as too narrow.", "With spin–orbit coupling a gap in r²SCAN+rVV10 is usually too narrow, so it needn't be nearer the real one than the gap without."], "caution": "Some of these results are doubtful; see the notes after them.", "structure": {"cell": {"a": 7.325, "b": 7.487, "c": 9.367, "alpha": 108.38, "beta": 90.02, "gamma": 89.92}, "sites": [["Ba", "1a", 0, 0, 0], ["Ba", "1a", -0.0004, 0.9819, 0.504], ["Ba", "1a", 0.5176, 0.5382, 0.3945], ["Ba", "1a", 0.5214, 0.5242, 0.8809], ["Ge", "1a", 0.0112, 0.5478, 0.645], ["Ge", "1a", 0.5101, 0.9772, 0.2456], ["Te", "1a", 0.0059, 0.371, 0.3608], ["Te", "1a", 0.007, 0.3648, 0.8368], ["Te", "1a", 0.2432, 0.7447, 0.1836], ["Te", "1a", 0.5054, 0.1442, 0.5329], ["Te", "1a", 0.5079, 0.1592, 0.0526], ["Se", "1a", 0.2615, 0.7552, 0.7], ["Se", "1a", 0.7586, 0.7565, 0.7], ["Se", "1a", 0.7617, 0.771, 0.1908]], "relaxed_in": "r²SCAN+rVV10", "starting_structure": "a calculated one from the Materials Project"}, "values": {"sites": {"Ba1": {"Vzz_1e21_V_per_m2": 5.27, "asymmetry": 0.26, "Vzz_axis": "at 49° to its shortest bond (to Se)", "isotope": "137Ba", "quadrupole_coupling_size_MHz": 30.1, "highest_NQR_line_MHz": 15.2}, "Ba2": {"Vzz_1e21_V_per_m2": -5.13, "asymmetry": 0.22, "Vzz_axis": "at 39° to its shortest bond (to Se)", "isotope": "137Ba", "quadrupole_coupling_size_MHz": 29.3, "highest_NQR_line_MHz": 14.8}, "Ba3": {"Vzz_1e21_V_per_m2": -5.19, "asymmetry": 0.46, "Vzz_axis": "at 33° to its shortest bond (to Se)", "isotope": "137Ba", "quadrupole_coupling_size_MHz": 29.6, "highest_NQR_line_MHz": 15.3}, "Ba4": {"Vzz_1e21_V_per_m2": 5.56, "asymmetry": 0.41, "Vzz_axis": "at 60° to its shortest bond (to Se)", "isotope": "137Ba", "quadrupole_coupling_size_MHz": 31.7, "highest_NQR_line_MHz": 16.3}, "Ge1": {"Vzz_1e21_V_per_m2": -1.58, "asymmetry": 0.98, "isotope": "73Ge", "quadrupole_coupling_size_MHz": 7.48, "highest_NQR_line_MHz": 1.14}, "Ge2": {"Vzz_1e21_V_per_m2": 1.98, "asymmetry": 0.75, "isotope": "73Ge", "quadrupole_coupling_size_MHz": 9.38, "highest_NQR_line_MHz": 1.49}, "Te1": {"Vzz_1e21_V_per_m2": 54.9, "asymmetry": 0.07}, "Te2": {"Vzz_1e21_V_per_m2": 52.6, "asymmetry": 0.05}, "Te3": {"Vzz_1e21_V_per_m2": 53.2, "asymmetry": 0.03}, "Te4": {"Vzz_1e21_V_per_m2": 54.2, "asymmetry": 0.1}, "Te5": {"Vzz_1e21_V_per_m2": 53.3, "asymmetry": 0.03}, "Se1": {"Vzz_1e21_V_per_m2": 32.4, "asymmetry": 0.01}, "Se2": {"Vzz_1e21_V_per_m2": 31.4, "asymmetry": 0.02}, "Se3": {"Vzz_1e21_V_per_m2": 31.3, "asymmetry": 0.07}}}, "ground_state": {"method": "r²SCAN+rVV10", "program": "dft", "energy_above_hull_meV_per_atom": 14, "magnetic_order": "none"}, "notes_on_the_results": {"notes": ["Where the asymmetry is near 1, Vzz's sign and axis say little."]}, "run_times": {"this_property": ["r²SCAN+rVV10 single point with electric field gradients (14 atoms, 90 k-points): 29 s on 16 vCPUs (AMD EPYC)."]}}